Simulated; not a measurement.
{"material": "amorphous SiO₂/largely crystalline HfO₂ with an oxide layer of 50% Pa and 50% Ta, at 3.6×10¹⁴ cations/cm²", "family": "thinner and thicker dipole layers between amorphous silica and largely crystalline hafnia", "design": {"dopant": "Ta", "codopant": "Pa", "share": 50, "cations": 4}, "added_cations_1e14_per_cm2": {"Pa": 1.81, "Ta": 1.81}, "method": "Learned potentials made this structure. NEP89 quenched the two films, and PET-MAD relaxed them, and then, with every mass set to 25 u, melted the middle of the stack at 5000 K, held it at 3200 K for 4.5 ps, cooled it to 1400 K in 9 ps and then to 100 K, and relaxed it. r²SCAN at 500 eV (PAW, Γ point, dipole correction) then relaxed it for up to 12 steps, towards 0.12 eV/Å. Atoms tagged 0 stayed where the potentials put them, and those tagged 2 moved as one body. The undoped stacks' and crystalline oxides' values were calculated beforehand in the DFT code, with the same PAW files. A threshold shift is the vacuum step of a blank, which is the same stack with a layer of HfO₂, less this stack's. The blank's layer has as many cations as this one. What HSE06 adds to the blank is taken from a blank with eight. No cell was tested for whether bonds still join the silica to the hafnia.", "check_against_measurements": "At this dose the method failed its check. With La, Al and Y, mean shifts from the blank were 0.165 V off, where predicting no shift gives 0.166, though the three came out in the measured order. From the stack with no layer, which wasn't the check's zero, they were 0.05 V off. The measured values were interpolated or scaled from other doses, and the other elements and quantities are unchecked at this one. No measured shift was compared for Pa. Measured with Ta alone, in other stacks: about +0.1 V from a cap of unknown dose (Sato et al., VLSI Symposium 2008).", "limits": "There is no silicon channel, gate metal or fixed charge, and the layer was put at the interface by hand. The potentials have no explicit long-range electrostatics. PET-MAD's energies favour large dipoles more than r²SCAN's do, so it probably exaggerates differences between layers. The slab's free faces can set its gap. The melt's height is fixed by an assumed volume for each oxide, which the added thickness mostly repeats.", "note": "This is one small glass. Its step scatters from glass to glass by 0.6 to 1.2 V, depending on the layer, so only the mean of many is a prediction. A state's shares are as the DFT code divides it among the atoms, and another division would give other shares.", "zero_of_the_shifts": "The blank only adds HfO₂ to HfO₂, which should shift nothing, yet its vacuum step lies 0.21 ± 0.05 V from that of the stack with no layer, for an unknown cause. So the zero of these shifts is unsure by about that much, and those from the blank were mostly more negative than the measured ones.", "threshold_shift_of_all_cells_V": {"mean": -0.216, "standard_error": 0.064, "cells": 125, "mean_from_the_stack_with_no_layer": -0.003}, "r2SCAN": {"vacuum_step_hafnia_less_silica_eV": -1.086, "slab_gap_eV": 2.925, "highest_filled_state_shares": {"Si": 0.0, "O": 0.95, "Hf": 0.05, "Pa": 0.0, "Ta": 0.0}, "lowest_empty_state_shares": {"Si": 0.0, "O": 0.11, "Hf": 0.01, "Pa": 0.87, "Ta": 0.0}, "threshold_shift_V": -0.516, "largest_force_left_eV_per_angstrom": 1.023, "dopants": {"Pa": {"effective_coordination_number": 5.81, "oxygen_bond_angstrom": 2.199, "share_of_its_oxygens_on_Si": 0.38, "share_of_its_oxygens_on_Hf": 0.62}, "Ta": {"effective_coordination_number": 5.37, "oxygen_bond_angstrom": 1.965, "share_of_its_oxygens_on_Si": 0.67, "share_of_its_oxygens_on_Hf": 0.33}}, "Si_O_Si_bridges": 39, "oxygens_on_one_Si": 17, "O_O_bonds": 0}, "structure_from_the_learned_potentials": {"cell_angstrom": [10.5, 10.5, 28.0], "elements": "Si Si O O Si O O Si O Si Si Si O O O O Si Si O O O O Si O O O O O Si O Si O O O O O Si O Si O Si O O O O O O O O O Si O Si Si Si Si O Si O O O O O Si Si O O O O O O Si O O O O O O Hf O O O O O Hf O O Hf O Hf O O Hf O O O Hf Hf O Hf Hf O O Hf O O O O Hf Hf O Hf Hf Hf O O O O Hf O O O O O O O Hf O Hf Hf O O Hf O O O O Hf Hf Hf O Hf O O Pa Pa O Ta O O O O O O O Ta O O", "tags": "10011110111001011101001010100101101010011100011111101000111000010011101011221221211222222111112112122221121222212121111222111111212221212121112211111111111111", "positions_angstrom": [[7.87, 6.275, 11.691], [10.06, 7.42, 6.224], [2.42, 7.739, 7.362], [3.55, 8.153, 9.706], [8.036, 2.252, 11.697], [0.822, 3.499, 9.438], [8.428, 3.366, 10.537], [6.4, 3.985, 6.77], [5.804, 9.708, 10.468], [1.284, 9.484, 11.857], [4.181, 1.479, 15.488], [7.18, 6.887, 5.918], [9.618, 8.591, 7.276], [9.99, 9.694, 16.689], [2.889, 2.609, 8.286], [1.118, 9.688, 10.227], [1.848, 3.129, 10.662], [7.424, 4.288, 9.63], [6.654, 5.325, 5.828], [1.44, 3.85, 11.999], [2.307, 5.9, 5.567], [6.117, 7.909, 5.187], [4.789, 4.495, 10.949], [0.992, 3.598, 6.76], [3.439, 3.883, 10.139], [8.722, 7.001, 5.358], [0.336, 1.353, 14.977], [6.251, 1.048, 8.334], [8.091, 9.01, 7.64], [2.222, 5.025, 14.936], [3.432, 8.661, 8.212], [2.141, 1.516, 10.438], [7.27, 3.816, 15.277], [0.709, 1.144, 8.208], [7.6, 5.806, 10.131], [4.889, 4.062, 7.34], [10.098, 0.819, 13.623], [2.571, 5.163, 8.041], [4.986, 8.916, 5.812], [2.461, 6.426, 11.425], [1.726, 0.35, 9.282], [8.044, 8.162, 15.483], [0.806, 8.001, 5.32], [0.138, 6.085, 6.985], [6.625, 2.439, 6.189], [5.376, 5.447, 14.99], [7.599, 1.001, 10.763], [9.461, 6.116, 11.879], [2.871, 9.547, 12.267], [5.929, 3.731, 10.078], [3.787, 7.096, 10.869], [2.778, 10.134, 8.205], [9.453, 8.928, 15.269], [1.266, 2.675, 8.095], [3.678, 4.028, 8.406], [6.469, 0.862, 6.709], [4.776, 5.962, 10.252], [6.06, 8.777, 11.787], [4.551, 4.377, 12.486], [7.447, 4.266, 7.969], [7.717, 10.283, 6.653], [4.834, 8.659, 7.418], [3.55, 8.438, 5.125], [6.846, 0.154, 9.639], [1.484, 5.181, 6.815], [7.299, 7.582, 7.403], [0.68, 0.287, 12.575], [7.935, 9.574, 9.115], [7.376, 7.857, 11.756], [5.354, 0.035, 5.784], [4.746, 7.779, 12.016], [2.321, 7.546, 5.747], [10.279, 4.445, 19.217], [4.894, 0.759, 18.874], [3.625, 4.418, 22.824], [6.07, 7.912, 22.871], [7.823, 0.903, 19.319], [6.39, 6.16, 21.059], [7.507, 0.913, 21.339], [9.214, 1.877, 12.753], [3.669, 6.157, 20.863], [2.768, 6.771, 17.014], [2.489, 7.927, 19.253], [8.924, 9.66, 20.862], [7.507, 4.412, 21.345], [8.878, 7.913, 22.82], [3.624, 0.913, 22.814], [2.258, 7.91, 21.341], [6.065, 0.908, 22.864], [6.513, 1.214, 17.731], [2.144, 9.691, 17.202], [9.213, 10.035, 14.123], [8.966, 9.671, 18.713], [5.401, 3.045, 17.821], [8.871, 0.915, 22.816], [7.385, 9.843, 17.41], [1.004, 7.924, 17.116], [10.172, 6.16, 22.448], [10.252, 7.992, 18.684], [2.258, 4.412, 21.345], [4.923, 9.658, 22.443], [6.389, 2.663, 21.057], [1.144, 9.661, 21.061], [6.834, 4.39, 17.157], [5.436, 0.712, 16.147], [6.069, 4.408, 22.875], [0.205, 5.977, 17.148], [8.917, 2.666, 20.863], [4.92, 6.159, 22.451], [2.255, 0.912, 21.343], [3.668, 2.668, 20.864], [0.59, 4.517, 15.904], [7.51, 7.91, 21.344], [3.659, 2.528, 18.678], [1.139, 6.16, 21.054], [4.887, 8.201, 15.402], [5.354, 5.847, 17.642], [7.754, 7.887, 19.147], [9.399, 2.743, 18.802], [8.876, 4.418, 22.821], [3.671, 9.658, 20.858], [1.138, 2.661, 21.054], [2.388, 0.986, 19.204], [2.867, 7.602, 14.004], [2.981, 4.434, 19.032], [10.267, 0.843, 18.547], [0.953, 0.946, 16.848], [7.96, 6.086, 17.13], [10.17, 9.66, 22.45], [3.76, 6.321, 18.734], [0.82, 7.908, 22.871], [0.814, 0.912, 22.872], [4.92, 2.661, 22.45], [3.447, 0.26, 14.641], [0.818, 4.408, 22.871], [7.724, 4.461, 19.143], [3.627, 7.911, 22.813], [3.508, 9.725, 18.754], [10.169, 2.661, 22.448], [9.23, 6.077, 18.764], [5.748, 9.664, 13.119], [3.709, 6.36, 15.277], [6.394, 9.659, 21.051], [8.917, 6.163, 20.862], [0.845, 5.991, 12.811], [6.532, 7.879, 16.951], [7.993, 2.605, 17.365], [6.069, 3.988, 13.847], [6.802, 2.68, 12.623], [0.226, 7.91, 15.222], [4.703, 2.732, 14.638], [3.028, 1.874, 16.684], [10.149, 4.999, 14.286], [0.395, 2.9, 17.147], [4.918, 8.29, 18.363], [3.992, 9.18, 13.766], [0.61, 8.128, 12.374], [7.043, 5.363, 12.733]]}, "structure_after_r2SCAN": {"cell_angstrom": [10.5, 10.5, 28.0], "elements": "Si Si O O Si O O Si O Si Si Si O O O O Si Si O O O O Si O O O O O Si O Si O O O O O Si O Si O Si O O O O O O O O O Si O Si Si Si Si O Si O O O O O Si Si O O O O O O Si O O O O O O Hf O O O O O Hf O O Hf O Hf O O Hf O O O Hf Hf O Hf Hf O O Hf O O O O Hf Hf O Hf Hf Hf O O O O Hf O O O O O O O Hf O Hf Hf O O Hf O O O O Hf Hf Hf O Hf O O Pa Pa O Ta O O O O O O O Ta O O", "tags": "10011110111001011101001010100101101010011100011111101000111000010011101011221221211222222111112112122221121222212121111222111111212221212121112211111111111111", "positions_angstrom": [[7.826, 6.346, 11.642], [10.06, 7.42, 6.224], [2.42, 7.739, 7.362], [3.574, 8.118, 9.69], [8.151, 2.352, 11.595], [0.824, 3.505, 9.432], [8.462, 3.48, 10.457], [6.4, 3.985, 6.77], [5.814, 9.825, 10.474], [1.277, 9.542, 11.809], [3.986, 1.559, 15.58], [7.18, 6.887, 5.918], [9.618, 8.591, 7.276], [9.822, 10.331, 16.623], [2.889, 2.609, 8.286], [1.054, 9.73, 10.189], [1.846, 3.15, 10.663], [7.419, 4.37, 9.601], [6.654, 5.325, 5.828], [1.441, 3.936, 11.967], [2.307, 5.9, 5.567], [6.117, 7.909, 5.187], [4.799, 4.446, 10.985], [0.992, 3.598, 6.76], [3.449, 3.9, 10.125], [8.722, 7.001, 5.358], [0.393, 1.722, 14.836], [6.251, 1.048, 8.334], [8.091, 9.01, 7.64], [2.189, 5.374, 14.896], [3.432, 8.661, 8.212], [2.142, 1.535, 10.434], [7.487, 4.37, 15.005], [0.709, 1.144, 8.208], [7.607, 5.898, 10.067], [4.889, 4.062, 7.34], [10.192, 1.116, 13.515], [2.571, 5.163, 8.041], [4.986, 8.916, 5.812], [2.522, 6.454, 11.49], [1.73, 0.369, 9.272], [7.929, 8.752, 15.507], [0.806, 8.001, 5.32], [0.138, 6.085, 6.985], [6.625, 2.439, 6.189], [5.179, 5.272, 15.085], [7.715, 1.07, 10.705], [9.398, 6.131, 11.939], [2.889, 9.63, 12.106], [5.955, 3.758, 10.07], [3.831, 7.124, 10.904], [2.778, 10.134, 8.205], [9.338, 9.483, 15.225], [1.266, 2.675, 8.095], [3.678, 4.028, 8.406], [6.469, 0.862, 6.709], [4.825, 5.954, 10.381], [6.09, 8.883, 11.781], [4.528, 4.116, 12.511], [7.447, 4.266, 7.969], [7.717, 10.283, 6.653], [4.834, 8.659, 7.418], [3.55, 8.438, 5.125], [6.895, 0.21, 9.635], [1.484, 5.181, 6.815], [7.299, 7.582, 7.403], [0.747, 0.315, 12.615], [7.925, 9.57, 9.114], [7.394, 7.944, 11.733], [5.354, 0.035, 5.784], [4.78, 7.88, 12.012], [2.321, 7.546, 5.747], [9.997, 5.093, 18.989], [4.689, 1.592, 19.006], [3.318, 5.119, 22.617], [5.763, 8.614, 22.664], [7.523, 1.62, 19.136], [6.083, 6.862, 20.852], [7.2, 1.614, 21.132], [9.487, 2.15, 12.482], [3.362, 6.858, 20.656], [2.441, 7.246, 16.851], [2.203, 8.633, 19.005], [8.617, 10.361, 20.655], [7.2, 5.113, 21.138], [8.571, 8.614, 22.613], [3.317, 1.614, 22.607], [1.951, 8.611, 21.134], [5.758, 1.609, 22.657], [6.199, 1.831, 17.7], [1.971, 10.309, 17.036], [9.08, 10.532, 14.03], [8.775, 10.38, 18.536], [5.1, 3.655, 17.574], [8.564, 1.616, 22.609], [7.207, 10.584, 17.214], [0.823, 8.569, 17.13], [9.865, 6.861, 22.241], [9.953, 8.675, 18.624], [1.952, 5.113, 21.138], [4.616, 10.359, 22.236], [6.082, 3.364, 20.85], [0.837, 10.362, 20.854], [6.507, 4.966, 16.741], [4.705, 0.628, 16.74], [5.762, 5.109, 22.668], [-0.145, 6.712, 17.068], [8.61, 3.367, 20.656], [4.614, 6.86, 22.244], [1.948, 1.614, 21.137], [3.361, 3.37, 20.658], [0.601, 5.187, 16.048], [7.203, 8.611, 21.138], [3.398, 3.223, 18.534], [0.832, 6.861, 20.847], [4.899, 8.437, 15.275], [4.972, 6.486, 17.3], [7.433, 8.571, 18.894], [9.042, 3.43, 18.605], [8.569, 5.119, 22.614], [3.364, 10.359, 20.652], [0.831, 3.362, 20.847], [2.13, 1.662, 18.937], [2.89, 7.782, 13.956], [2.689, 5.11, 18.834], [9.978, 1.535, 18.464], [0.777, 1.527, 16.786], [7.565, 6.679, 16.982], [9.864, 10.361, 22.243], [3.498, 7.041, 18.569], [0.513, 8.609, 22.664], [0.507, 1.614, 22.666], [4.613, 3.362, 22.243], [3.448, 0.444, 14.501], [0.512, 5.11, 22.664], [7.456, 5.08, 18.973], [3.32, 8.612, 22.606], [3.447, 10.471, 18.457], [9.862, 3.362, 22.241], [8.899, 6.712, 18.578], [5.792, 9.787, 13.089], [3.723, 6.62, 15.352], [6.087, 10.36, 20.844], [8.61, 6.864, 20.656], [0.839, 6.075, 12.802], [6.341, 8.563, 16.928], [7.628, 3.213, 17.155], [6.134, 4.001, 13.776], [6.98, 2.686, 12.656], [0.16, 8.558, 15.179], [5.099, 2.562, 14.965], [2.812, 2.343, 16.466], [10.148, 5.406, 14.388], [0.148, 3.488, 16.986], [4.694, 8.808, 18.409], [3.975, 9.336, 13.636], [0.626, 8.158, 12.28], [6.827, 5.452, 12.57]]}, "run_times": ["melt and quench of 2 cells with the learned potential PET-MAD, 64 runs (158 atoms): 1,996 to 6,061 s each on 4 vCPUs (AMD EPYC, Intel Xeon).", "r²SCAN relaxation, 128 runs (158 atoms): 222 to 3,724 s each on 16 vCPUs (AMD EPYC, Intel Xeon).", "HSE06 single point, 4 runs (158 atoms): 370 to 707 s each on 16 vCPUs (AMD EPYC, Intel Xeon)."]}